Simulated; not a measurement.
{"formula": "CaMnSn", "space_group": "P4/nmm", "property": "magnetic ordering temperature, exchange couplings and magnons", "method": {"name": "r²SCAN linear response, with a classical Monte Carlo", "program": "The DFT code and UppASD 6.0.2"}, "notes": ["These values belong to the calculated collinear order, which may well not be the real one, and another order would have others.", "The spins are turned slightly, with all the electrons free to relax, and the energy is mapped on E = −Σ J e·e over pairs of unit vectors, so a positive J favours parallel spins.", "The model leaves out anisotropy, which can hold a collinear order against a small gain.", "The Curie–Weiss temperature is much rougher than an ordering temperature, and can have the wrong sign where couplings compete.", "A coupling's neighbours are the number of such pairs that an atom of its first site has, on average.", "With the same couplings, quantum spins S would have mean-field and Curie–Weiss temperatures (S + 1)/S times as large as these classical ones.", "The values leave out spin–orbit coupling.", "The remaining notes are on the crystal's structure and ground state.", "The ground state's two gaps alone don't show whether spin–orbit coupling has inverted the bands.", "r²SCAN can choose the wrong magnetic order, or give one to a crystal that really has none."], "caution": "Some of these results are doubtful; see the notes after them.", "structure": {"origin_choice": 2, "cell": {"a": 4.507, "c": 7.428}, "sites": [["Ca", "2c", 0.25, 0.25, 0.3267], ["Mn", "2a", 0.75, 0.25, 0], ["Sn", "2c", 0.25, 0.25, 0.7737]], "relaxed_in": "r²SCAN", "starting_structure": "a measured one from the Crystallography Open Database"}, "values": {"neel_temperature_K": null, "mean_field_temperature_K": null, "curie_weiss_temperature_K": -1390, "model_keeps_the_order": false, "magnon_bandwidth_meV": null, "mean_spins_with_what_they_induce_μB": {"Mn": 4.56}, "chief_couplings": [{"pair": "Mn–Mn", "distance_Å": 3.19, "neighbours": 4, "spins": "opposed", "J_meV": -63.9}, {"pair": "Mn–Mn", "distance_Å": 4.51, "neighbours": 4, "spins": "parallel", "J_meV": -31.2}, {"pair": "Mn–Mn", "distance_Å": 6.37, "neighbours": 4, "spins": "parallel", "J_meV": 4.3}, {"pair": "Mn–Mn", "distance_Å": 7.13, "neighbours": 8, "spins": "opposed", "J_meV": 1.0}, {"pair": "Mn–Mn", "distance_Å": 9.79, "neighbours": 8, "spins": "opposed", "J_meV": -0.6}]}, "ground_state": {"method": "r²SCAN", "program": "dft", "energy_above_hull_meV_per_atom": 0, "magnetic_order": "antiferromagnetic"}, "notes_on_the_results": {"notes": ["In this calculation it is an insulator, with a gap of 0.29 eV. That is judged on a k-mesh, between whose points so narrow a gap may close.", "All of one atom's couplings add up to: Mn +141 meV. In such a sum each counts as positive where it favours this order. The model fades them out between 7 and 14 Å, and each sum is of the faded ones, though the chief couplings are given whole. In the model, parallel spins lie 250 meV per spin above this order, with the structure held.", "Cooled in UppASD, the model ends in another collinear order, 5.0 meV per spin below this order. That gain is 6.7% of the cooled state's energy. In that state the Mn–Mn pairs at 3.19 Å that are opposed in this order have a mean cosine of 0.00, and the Mn–Mn pairs at 4.51 Å that are parallel in this order have a mean cosine of −1.00.", "In a classical Monte Carlo (UppASD) the cooled state orders at 183 K, against 584 K in mean field. Since that state isn't the collinear order that was calculated, neither of its temperatures is given as a value. Couplings from small turns may not hold so far from the calculated order, so they suggest only that turning some spins would lower it. In one direction its order has next to no stiffness, since its layers or chains are hardly coupled or since couplings cancel, and a lone layer or chain of such spins never quite orders. So the Monte Carlo's figure is only an estimate: the temperature at which the order spreads across the finite sample that was simulated, or across one of its layers. Whether and where the real crystal orders would depend on its anisotropy and on quantum fluctuations, which are left out.", "The response is on a k-mesh of 128 points, with a smearing of 0.05 eV.", "For Cr, Mn, Fe and Ni, r²SCAN's couplings are usually too strong (judging by Alaei et al., arXiv:2504.15764). Classical spins order too low, which partly hides that in the temperature.", "The remaining notes are on the crystal's structure and ground state.", "Calculated moments can open a gap as narrow as this crystal's in one that is really a metal, as r²SCAN's do in TaSe₂, though a real gap may also be wider."]}, "run_times": {"this_property": ["r²SCAN single point (12 atoms, 50 k-points, spin-polarised, light settings): 8 s on 4 vCPUs (AMD EPYC).", "r²SCAN single point with exchange couplings (12 atoms, 128 k-points, spin-polarised): 3.6 min on 16 vCPUs (Intel Xeon).", "UppASD, classical Heisenberg Monte Carlo temperature scan with the model's ground state (4 spins and 300 couplings per cell, supercells of some thousands of spins): 4.7 min on 2 vCPUs (AMD EPYC).", "Together these used 67 vCPU-minutes."]}}